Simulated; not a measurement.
{"material": "amorphous SiO₂/largely crystalline HfO₂ with an oxide layer of 75% Ga and 25% Be", "family": "dipole layers between amorphous silica and largely crystalline hafnia", "design": {"dopant": "Be", "codopant": "Ga", "share": 75}, "added_cations_1e14_per_cm2": {"Be": 1.81, "Ga": 5.44}, "method": "Learned potentials made this structure. NEP89 quenched the two films, and PET-MAD relaxed them, and then, with every mass set to 25 u, melted the middle of the stack at 5000 K, held it at 3200 K for 4.5 ps, cooled it to 1400 K in 9 ps and then to 100 K, and relaxed it. r²SCAN at 500 eV (PAW, Γ point, dipole correction) then relaxed it for up to 12 steps, towards 0.12 eV/Å. Atoms tagged 0 stayed where the potentials put them, and those tagged 2 moved as one body. The undoped stacks' and crystalline oxides' values were calculated beforehand in the DFT code, with the same PAW files. A threshold shift is the vacuum step of a blank, which is the same stack with a layer of HfO₂, less this stack's.", "check_against_measurements": "This method missed its check: for six elements, differences between mean shifts were 0.32 V off, where 0.25 was allowed and predicting no change gives 0.44. That supports a large change's direction, and not its size. The other quantities are unchecked. No measured shift was compared for Be. No measured shift was compared for Ga.", "limits": "There is no silicon channel, gate metal or fixed charge, and the layer was put at the interface by hand. The potentials have no explicit long-range electrostatics. PET-MAD's energies favour large dipoles more than r²SCAN's do, so it probably exaggerates differences between layers. The slab's free faces can set its gap. The melt's height is fixed by an assumed volume for each oxide, which the added thickness mostly repeats.", "note": "This is one small glass. Its step scatters from glass to glass by 0.6 to 1.2 V, depending on the layer, so only the mean of many is a prediction. A state's shares are as the DFT code divides it among the atoms, and another division would give other shares.", "zero_of_the_shifts": "The blank only adds HfO₂ to HfO₂, which should shift nothing, yet its vacuum step lies 0.26 ± 0.05 V from that of the stack with no layer, for an unknown cause. So the zero of these shifts is unsure by about that much, and those from the blank were mostly more negative than the measured ones.", "threshold_shift_of_all_cells_V": {"mean": 0.163, "standard_error": 0.08, "cells": 128, "mean_from_the_stack_with_no_layer": 0.428}, "r2SCAN": {"vacuum_step_hafnia_less_silica_eV": -2.133, "slab_gap_eV": 3.565, "highest_filled_state_shares": {"Si": 0.01, "O": 0.94, "Hf": 0.0, "Be": 0.0, "Ga": 0.05}, "lowest_empty_state_shares": {"Si": 0.0, "O": 0.4, "Hf": 0.6, "Be": 0.0, "Ga": 0.0}, "threshold_shift_V": 0.051, "largest_force_left_eV_per_angstrom": 0.083, "dopants": {"Be": {"effective_coordination_number": 3.33, "oxygen_bond_angstrom": 1.575, "share_of_its_oxygens_on_Si": 0.5, "share_of_its_oxygens_on_Hf": 0.33}, "Ga": {"effective_coordination_number": 3.93, "oxygen_bond_angstrom": 1.858, "share_of_its_oxygens_on_Si": 0.41, "share_of_its_oxygens_on_Hf": 0.5}}, "Si_O_Si_bridges": 42, "oxygens_on_one_Si": 12, "O_O_bonds": 0}, "structure_from_the_learned_potentials": {"cell_angstrom": [10.5, 10.5, 28.0], "elements": "Si Si Si O O Si O Si O O O O O Si O Si O Si O O O Si O O Si O O O O O Si Si Si O Si Si O Si O O O O Si O Si O O O O O Si Si O O O Si Si O O O Si O O Si O O O O O O O O Hf O O O Hf O O O O O O O O O O O Hf Hf O O O O Hf O Hf Hf Hf Hf Hf O O O O Hf O Hf O Hf Hf O O O O Hf O O Hf O Hf Hf Hf O O Hf Hf O Hf Hf O O O O Hf O O O O O O O O O Be O O O O O O Ga O Ga Be O O O Ga O Ga Ga Ga", "tags": "1000001001111010101000100000111111001100000110100011111111101111011010001222122122122221111112211121212112121222112111222112211122122121112212211111111111111111111", "positions_angstrom": [[3.346, 5.009, 10.889], [4.351, 6.326, 8.637], [2.448, 8.462, 7.788], [2.838, 4.144, 5.948], [7.627, 9.33, 5.09], [5.653, 1.527, 7.537], [5.351, 0.529, 8.731], [7.677, 0.293, 5.784], [6.146, 0.677, 6.218], [0.028, 2.712, 12.532], [8.298, 6.298, 17.401], [4.012, 6.312, 10.201], [0.379, 6.139, 17.195], [7.079, 5.138, 5.89], [4.877, 1.299, 15.533], [1.261, 4.443, 6.198], [1.92, 4.824, 10.15], [0.442, 7.311, 6.139], [4.467, 9.639, 10.714], [1.574, 8.473, 6.404], [0.241, 3.421, 5.396], [9.214, 2.897, 5.713], [9.753, 4.459, 9.922], [8.537, 1.519, 5.054], [8.112, 7.9, 5.72], [5.745, 7.101, 8.478], [7.882, 7.853, 7.341], [10.353, 6.924, 7.589], [0.9, 2.49, 10.038], [9.265, 0.021, 11.817], [10.412, 7.802, 9.08], [8.659, 10.163, 10.366], [9.136, 5.782, 10.639], [10.349, 6.844, 10.393], [7.291, 6.694, 8.33], [4.309, 4.074, 6.626], [7.828, 2.704, 11.212], [1.614, 0.356, 13.758], [3.362, 9.729, 8.136], [4.557, 2.524, 6.939], [8.149, 4.062, 5.329], [8.451, 0.153, 7.202], [8.473, 1.536, 8.071], [9.3, 8.949, 9.487], [4.024, 10.448, 9.382], [7.405, 5.312, 7.482], [1.38, 8.475, 9.018], [3.285, 7.091, 7.702], [7.002, 2.208, 8.14], [9.685, 7.836, 5.286], [5.711, 10.278, 11.567], [1.209, 2.098, 11.618], [7.914, 6.424, 9.774], [6.621, 6.868, 13.713], [1.399, 0.548, 12.151], [0.254, 9.25, 15.748], [3.876, 2.273, 10.964], [8.97, 1.016, 9.5], [1.526, 8.172, 15.481], [4.376, 4.826, 8.061], [7.337, 5.478, 13.216], [8.608, 5.664, 12.176], [2.706, 2.62, 12.009], [0.74, 4.022, 9.406], [0.984, 4.418, 7.817], [3.236, 1.275, 9.869], [5.216, 1.497, 11.606], [9.368, 2.627, 7.311], [4.358, 3.727, 10.508], [7.318, 6.586, 5.156], [1.026, 5.926, 5.56], [5.529, 4.662, 5.701], [1.481, 10.106, 18.788], [3.872, 6.439, 21.124], [6.359, 1.193, 22.883], [3.872, 9.939, 21.125], [6.883, 2.814, 18.849], [6.402, 6.44, 20.926], [1.154, 6.435, 20.947], [5.268, 4.889, 19.185], [6.358, 4.691, 22.88], [3.56, 1.185, 22.944], [6.108, 4.632, 12.557], [8.799, 8.187, 22.946], [1.114, 4.686, 22.903], [6.359, 8.196, 22.876], [9.129, 2.932, 21.132], [3.258, 6.793, 14.38], [6.817, 10.043, 18.936], [4.218, 1.178, 17.51], [5.313, 8.109, 19.307], [0.006, 4.62, 19.295], [2.57, 8.209, 18.98], [6.401, 9.946, 20.922], [2.411, 6.436, 22.526], [5.56, 9.961, 17.43], [1.535, 6.447, 18.897], [9.309, 4.594, 17.628], [10.246, 1.184, 21.426], [6.538, 3.246, 15.449], [7.652, 9.937, 22.511], [2.672, 1.305, 18.957], [1.156, 9.937, 20.946], [2.565, 4.646, 18.952], [3.052, 6.445, 17.165], [2.411, 2.935, 22.526], [5.728, 9.878, 13.098], [10.244, 4.684, 21.429], [1.763, 4.807, 14.862], [7.652, 6.437, 22.513], [2.411, 9.936, 22.527], [9.128, 9.935, 21.13], [3.043, 10.021, 17.303], [2.92, 9.851, 13.969], [6.404, 2.935, 20.924], [1.368, 2.866, 18.812], [2.924, 2.967, 17.03], [5.34, 1.231, 19.289], [7.652, 2.934, 22.512], [3.559, 8.186, 22.943], [4.99, 4.689, 21.407], [4.118, 4.628, 17.562], [6.767, 6.446, 18.807], [1.156, 2.931, 20.944], [3.874, 2.938, 21.128], [5.228, 6.646, 15.051], [4.168, 8.364, 17.648], [0.339, 3.258, 17.007], [4.989, 8.19, 21.405], [4.991, 1.189, 21.406], [0.027, 8.044, 19.156], [1.115, 8.188, 22.904], [8.798, 4.684, 22.944], [6.968, 2.122, 13.906], [10.245, 8.187, 21.428], [7.933, 3.237, 16.929], [0.192, 1.225, 19.328], [9.417, 8.408, 16.003], [1.115, 1.188, 22.903], [8.801, 1.183, 22.945], [7.905, 1.144, 18.77], [9.129, 6.436, 21.134], [3.558, 4.688, 22.941], [7.828, 8.325, 18.77], [2.953, 8.389, 14.686], [4.466, 8.578, 15.454], [5.596, 6.714, 17.106], [1.886, 1.713, 14.578], [0.305, 10.13, 14.398], [3.167, 5.19, 12.425], [5.466, 2.97, 17.397], [9.037, 1.796, 12.1], [7.845, 4.595, 19.132], [1.659, 6.361, 15.867], [2.728, 5.449, 13.761], [7.04, 10.003, 10.694], [4.933, 4.681, 15.529], [7.687, 4.717, 14.626], [9.314, 7.842, 17.726], [0.457, 10.084, 17.107], [4.725, 10.309, 14.547], [1.606, 3.102, 15.645], [6.465, 2.882, 12.31]]}, "structure_after_r2SCAN": {"cell_angstrom": [10.5, 10.5, 28.0], "elements": "Si Si Si O O Si O Si O O O O O Si O Si O Si O O O Si O O Si O O O O O Si Si Si O Si Si O Si O O O O Si O Si O O O O O Si Si O O O Si Si O O O Si O O Si O O O O O O O O Hf O O O Hf O O O O O O O O O O O Hf Hf O O O O Hf O Hf Hf Hf Hf Hf O O O O Hf O Hf O Hf Hf O O O O Hf O O Hf O Hf Hf Hf O O Hf Hf O Hf Hf O O O O Hf O O O O O O O O O Be O O O O O O Ga O Ga Be O O O Ga O Ga Ga Ga", "tags": "1000001001111010101000100000111111001100000110100011111111101111011010001222122122122221111112211121212112121222112111222112211122122121112212211111111111111111111", "positions_angstrom": [[3.369, 4.979, 10.862], [4.351, 6.326, 8.637], [2.448, 8.462, 7.788], [2.838, 4.144, 5.948], [7.627, 9.33, 5.09], [5.653, 1.527, 7.537], [5.363, 0.521, 8.722], [7.677, 0.293, 5.784], [6.146, 0.677, 6.218], [0.055, 2.584, 12.631], [8.802, 6.257, 17.406], [4.02, 6.299, 10.199], [0.862, 6.127, 17.222], [7.079, 5.138, 5.89], [5.338, 1.265, 15.478], [1.261, 4.443, 6.198], [1.969, 4.749, 10.11], [0.442, 7.311, 6.139], [4.526, 9.642, 10.703], [1.574, 8.473, 6.404], [0.241, 3.421, 5.396], [9.214, 2.897, 5.713], [9.78, 4.412, 9.857], [8.537, 1.519, 5.054], [8.112, 7.9, 5.72], [5.745, 7.101, 8.478], [7.882, 7.853, 7.341], [10.353, 6.924, 7.589], [0.902, 2.441, 10.066], [9.311, 0.043, 11.84], [10.432, 7.806, 9.072], [8.742, 10.213, 10.373], [9.197, 5.74, 10.553], [10.404, 6.801, 10.345], [7.291, 6.694, 8.33], [4.309, 4.074, 6.626], [7.922, 2.617, 11.144], [1.919, 0.326, 13.741], [3.362, 9.729, 8.136], [4.557, 2.524, 6.939], [8.149, 4.062, 5.329], [8.451, 0.153, 7.202], [8.473, 1.536, 8.071], [9.345, 8.946, 9.526], [4.042, 10.443, 9.376], [7.405, 5.312, 7.482], [1.4, 8.472, 9.025], [3.285, 7.091, 7.702], [7.002, 2.208, 8.14], [9.685, 7.836, 5.286], [5.802, 10.284, 11.503], [1.2, 2.039, 11.644], [7.94, 6.405, 9.761], [6.936, 6.841, 13.716], [1.57, 0.501, 12.161], [0.668, 9.232, 15.783], [3.886, 2.265, 10.986], [9.059, 1.016, 9.458], [1.933, 8.153, 15.508], [4.376, 4.826, 8.061], [7.573, 5.421, 13.21], [8.738, 5.573, 12.098], [2.696, 2.645, 11.988], [0.767, 3.954, 9.388], [0.984, 4.418, 7.817], [3.271, 1.275, 9.876], [5.237, 1.492, 11.65], [9.368, 2.627, 7.311], [4.434, 3.712, 10.553], [7.318, 6.586, 5.156], [1.026, 5.926, 5.56], [5.529, 4.662, 5.701], [2.022, 10.072, 18.776], [4.485, 6.41, 21.117], [6.972, 1.164, 22.876], [4.485, 9.91, 21.119], [7.406, 2.781, 18.81], [7.014, 6.411, 20.919], [1.767, 6.406, 20.94], [5.838, 4.833, 19.154], [6.971, 4.662, 22.874], [4.172, 1.156, 22.937], [6.246, 4.576, 12.728], [9.412, 8.158, 22.94], [1.726, 4.657, 22.896], [6.972, 8.167, 22.869], [9.741, 2.903, 21.125], [3.617, 6.74, 14.377], [7.361, 10.015, 18.905], [4.742, 1.132, 17.494], [5.87, 8.084, 19.297], [0.57, 4.6, 19.294], [3.12, 8.165, 18.978], [7.014, 9.917, 20.915], [3.024, 6.408, 22.52], [6.073, 9.928, 17.41], [2.077, 6.404, 18.891], [9.818, 4.555, 17.637], [10.859, 1.155, 21.42], [6.997, 3.185, 15.388], [8.265, 9.908, 22.504], [3.23, 1.282, 18.946], [1.768, 9.908, 20.939], [3.118, 4.608, 18.957], [3.55, 6.397, 17.146], [3.023, 2.906, 22.52], [5.961, 9.868, 13.022], [10.856, 4.655, 21.422], [2.165, 4.756, 14.92], [8.264, 6.408, 22.507], [3.023, 9.908, 22.52], [9.741, 9.906, 21.123], [3.548, 9.99, 17.3], [3.234, 9.812, 13.938], [7.016, 2.906, 20.917], [1.909, 2.832, 18.803], [3.409, 2.924, 17.008], [5.9, 1.195, 19.276], [8.264, 2.905, 22.506], [4.172, 8.158, 22.936], [5.603, 4.66, 21.4], [4.627, 4.569, 17.556], [7.285, 6.417, 18.786], [1.769, 2.902, 20.938], [4.487, 2.909, 21.121], [5.58, 6.607, 15.062], [4.688, 8.336, 17.648], [0.822, 3.203, 17.034], [5.602, 8.161, 21.398], [5.604, 1.16, 21.4], [0.583, 8.013, 19.171], [1.728, 8.159, 22.897], [9.41, 4.655, 22.938], [7.472, 2.103, 13.744], [10.857, 8.158, 21.422], [8.394, 3.246, 16.865], [0.755, 1.198, 19.33], [9.835, 8.404, 16.063], [1.728, 1.159, 22.897], [9.414, 1.154, 22.938], [8.44, 1.119, 18.711], [9.742, 6.407, 21.128], [4.171, 4.659, 22.935], [8.371, 8.288, 18.803], [3.311, 8.359, 14.676], [4.831, 8.553, 15.436], [6.086, 6.708, 17.089], [2.292, 1.661, 14.563], [0.638, 10.121, 14.448], [3.188, 5.186, 12.388], [5.963, 2.911, 17.366], [8.944, 1.764, 12.382], [8.406, 4.533, 19.135], [2.122, 6.343, 15.875], [3.017, 5.42, 13.771], [7.106, 10.048, 10.606], [5.384, 4.634, 15.546], [8.058, 4.681, 14.584], [9.846, 7.788, 17.762], [0.944, 10.062, 17.133], [5.037, 10.275, 14.51], [2.057, 3.043, 15.646], [6.544, 2.889, 12.175]]}, "run_times": ["melt and quench of 2 cells with the learned potential PET-MAD, 64 runs (163 atoms): 2,956 to 6,486 s each on 4 vCPUs (AMD EPYC).", "r²SCAN relaxation, 128 runs (163 atoms): 114 to 1,093 s each on 16 vCPUs (AMD EPYC, Intel Xeon).", "HSE06 single point, 4 runs (163 atoms): 380 to 1,127 s each on 16 vCPUs (AMD EPYC, Intel Xeon)."]}